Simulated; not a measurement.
{"formula": "Ca3TeS2", "space_group": "Immm", "property": "relaxed structure and formation energy", "method": {"name": "r²SCAN+rVV10", "program": "dft"}, "notes": ["A learned potential took the relaxation's first steps, and DFT finished it. No distortion of lower symmetry was looked for, except any that an order of spins or orbitals brings, so the crystal may be unstable against one.", "The values with spin–orbit coupling rest on a further run, with no atom moved. All the others leave it out.", "The hull is built from a list of measured and predicted phases of these elements, in the same method. Most of those were relaxed by a learned potential and then loosely by DFT, which in a few left the potential's cell as it was.", "A label such as Ca1 counts that element's sites, in the structure's order.", "The formation energy is relative to fcc Ca, trigonal Te and orthorhombic S₈.", "Our list of phases has no other structure of this formula, so none was compared.", "The gap in r²SCAN+rVV10 is typically 20 to 30% too narrow, by our tests."], "values": {"formation_energy_eV_per_atom": -2.235, "energy_above_hull_meV_per_atom": 65, "cohesive_energy_eV_per_atom": 4.78, "band_gap_eV": 1.94, "gap_is_direct": false, "least_direct_gap_eV": 2.34, "density_g_per_cm3": 3.34, "volume_Å3_per_atom": 25.86, "magnetic_order": "none", "formation_energy_with_spin_orbit_eV_per_atom": -2.231, "band_gap_with_spin_orbit_eV": 1.85, "least_direct_gap_with_spin_orbit_eV": 2.26, "dimensions_of_bonding": 3, "is_polar": false, "nearest_neighbours_Å": {"Ca–S": 2.81, "Ca–Te": 2.98}, "neighbours": {"Ca1": "4 S at 2.93 Å and 2 Te at 2.98 Å [CaS₄Te₂ octahedron]", "Ca2": "4 S (2 at 2.81 and 2 at 2.99 Å) and 2 Te at 3.10 Å [CaS₄Te₂ octahedron, angles 84 to 95°]", "Te": "6 Ca (2 at 2.98 and 4 at 3.10 Å)", "S": "6 Ca (2 at 2.81, 2 at 2.93 and 2 at 2.99 Å)"}, "shortest_distances_of_other_pairs_Å": {"Ca–Ca": 3.97}, "lowest_mixture_of_other_formulas": [{"formula": "CaS", "space_group": "Fm-3m", "share_of_atoms": 0.667, "formation_energy_eV_per_atom": -2.485, "structure_is_from": "the Materials Project"}, {"formula": "CaTe", "space_group": "Fm-3m", "share_of_atoms": 0.333, "formation_energy_eV_per_atom": -1.927, "structure_is_from": "the Materials Project"}], "energy_above_that_mixture_meV_per_atom": 65}, "structure": {"cell": {"a": 4.148, "b": 5.966, "c": 12.539}, "sites": [["Ca", "2a", 0, 0, 0], ["Ca", "4i", 0, 0, 0.3163], ["Te", "2d", 0.5, 0, 0.5], ["S", "4j", 0.5, 0, 0.165]], "relaxed_in": "r²SCAN+rVV10", "before_relaxation": {"source": "a calculated one from the Alexandria database", "space_group": "Immm", "cell": {"a": 4.175, "b": 6.019, "c": 12.636}, "sites": [["Ca", "2a", 0, 0, 0], ["Ca", "4i", 0, 0, 0.3158], ["Te", "2d", 0.5, 0, 0.5], ["S", "4j", 0.5, 0, 0.1651]]}}, "notes_on_the_results": {"notes": ["Through its 2 Te and 4 S, each Ca shares edges with 12 Ca, and corners with 6 Ca (Ca–S/Te–Ca 171 to 180°).", "No moments survive from a start with parallel spins.", "The band gap is indirect, from Γ to the zone-boundary point k = (0.5, 0, 0.5). The least direct gap lies at the zone-boundary point k = (0, 0, 1). Here k is in the reciprocal axes of the conventional cell."], "on_the_method": {"known_error": "On compounds with a large volume per atom in our tests, it missed measured formation enthalpies by 0.06 eV per atom and volumes by 1.7% on average. Its competing phases and elements may have used any of our builds. Put on one zero, their energies agreed within 0.13 meV per atom in nine of ten, but about one magnetic run in fifty ended in another state."}}, "run_times": {"relaxation_and_ground_state": ["The learned potential PET-MAD, first guess at the structure, which DFT may not use (6 atoms): 15 s on 4 vCPUs (AMD EPYC).", "r²SCAN+rVV10 single point, 3 runs (6 atoms): from 5 s (48 k-points) to 10 s (64 k-points, spin-polarised) on 4 vCPUs (AMD EPYC), summing to 23 s.", "r²SCAN+rVV10 relaxation (6 atoms, 64 k-points, 5 steps): 11 s on 4 vCPUs (AMD EPYC).", "r²SCAN+rVV10 single point with band energies, 2 runs (6 atoms, 64 k-points): 6 s (bands at 24 k-points) and 9 s (bands at 79 k-points) on 4 vCPUs (AMD EPYC).", "r²SCAN+rVV10+SOC single point with band energies (6 atoms, 48 k-points, bands at 10 k-points): 11 s on 4 vCPUs (AMD EPYC).", "Together these used 5.0 vCPU-minutes."]}}